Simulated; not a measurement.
{"formula": "C18H24I2", "space_group": "P-1", "property": "Bader charges", "method": {"name": "r²SCAN+rVV10, with Bader's analysis of the density", "program": "our DFT code", "known_error": "In our tests on over 100 crystals, our DFT code's and VASP's mean charges of an element differed by 0.01 e in the median, and by about 0.3 e at most, in perchlorates, where our DFT code's match a calculation with all the electrons."}, "notes": ["Sites are numbered by element in the order of the structure's list, and are given only where an element's atoms differ by 0.05 e or more.", "A Bader charge is not an oxidation state: in a salt it's usually smaller, and in an alloy it also counts how the atoms share the space.", "Our own script averages the atoms' charges, and gives any maximum of the density on a bond between two like atoms of a non-metal or metalloid to those atoms.", "The values leave out spin–orbit coupling.", "The remaining notes are on the crystal's structure and ground state.", "In a crystal of molecules, the gap in r²SCAN+rVV10 was typically 35 to 45% narrower than by G₀W₀ in our tests.", "With spin–orbit coupling a gap in r²SCAN+rVV10 is usually too narrow, so it needn't be nearer the real one than the gap without."], "structure": {"cell": {"a": 6.82, "b": 6.919, "c": 8.881, "alpha": 68.39, "beta": 75.41, "gamma": 79.01}, "sites": [["C", "2i", 0.0435, 0.3948, 0.2324], ["C", "2i", 0.0542, 0.2687, 0.4128], ["C", "2i", 0.09, 0.2895, 0.688], ["C", "2i", 0.0915, 0.4073, 0.5021], ["C", "2i", 0.1082, 0.8059, 0.2197], ["C", "2i", 0.1309, 0.4268, 0.7746], ["C", "2i", 0.244, 0.4868, 0.1406], ["C", "2i", 0.2825, 0.6271, 0.2262], ["C", "2i", 0.293, 0.5004, 0.4065], ["H", "2i", 0.0104, 0.2919, 0.1753], ["H", "2i", 0.0852, 0.8064, 0.5264], ["H", "2i", 0.0986, 0.8939, 0.0908], ["H", "2i", 0.1392, 0.9141, 0.2723], ["H", "2i", 0.1365, 0.3325, 0.9033], ["H", "2i", 0.1805, 0.1435, 0.4181], ["H", "2i", 0.2374, 0.5775, 0.0112], ["H", "2i", 0.2773, 0.49, 0.7181], ["H", "2i", 0.3337, 0.5991, 0.4629], ["H", "2i", 0.3696, 0.3613, 0.1409], ["H", "2i", 0.4143, 0.3703, 0.4117], ["H", "2i", 0.4253, 0.6966, 0.163], ["I", "2i", 0.3405, 0.0205, 0.7223]], "relaxed_in": "r²SCAN+rVV10", "starting_structure": "a measured one from the Crystallography Open Database"}, "values": {"mean_charges_e": {"C": 0.0, "H": 0.01, "I": -0.11}, "charges_of_unlike_sites_e": {"C1": 0.04, "C2": -0.01, "C3": -0.1, "C4": 0.03, "C5": 0.01, "C6": 0.02, "C7": 0.0, "C8": 0.04, "C9": -0.01}, "mean_basin_volumes_Å3": {"C": 7.3, "H": 6.2, "I": 44.0}}, "ground_state": {"method": "r²SCAN+rVV10", "program": "our DFT code", "energy_above_hull_meV_per_atom": 66, "magnetic_order": "none"}, "run_times": {"this_property": ["Our DFT code, r²SCAN+rVV10 single point with Bader charges (44 atoms, 120 k-points): 23 s on 16 vCPUs (AMD EPYC)."]}}